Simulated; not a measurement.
{"formula": "Na2LiZnCl5", "space_group": "Cmc2_1", "property": "spin–orbit splittings at the band edges", "method": {"name": "r²SCAN with spin–orbit coupling", "program": "dft", "known_error": "In our tests on 11 semiconductors with no atom heavier than tellurium, r²SCAN's split-off energies were typically 5% under the measured ones (in Carrier and Wei, arXiv:cond-mat/0403409), while its gaps are usually too narrow, and its spin splittings have had only one test against measurement (Sakano et al., arXiv:1205.3005)."}, "notes": ["The bands, and so the gap, were made self-consistent with spin–orbit coupling, with no atom moved.", "The remaining notes are on the crystal's structure and ground state.", "The gap of a halide in r²SCAN is typically 25 to 35% too narrow, by our tests."], "caution": "The crystal's structure or ground state is in some doubt; see the notes after the results.", "structure": {"cell": {"a": 3.748, "b": 17.489, "c": 11.896}, "sites": [["Na", "4a", 0, 0.1371, 0], ["Na", "4a", 0, 0.1333, 0.3541], ["Li", "4a", 0, 0.219, 0.7169], ["Zn", "4a", 0, 0.4406, 0.1114], ["Cl", "4a", 0, 0.0409, 0.7176], ["Cl", "4a", 0, 0.2961, 0.347], ["Cl", "4a", 0, 0.3525, 0.6831], ["Cl", "4a", 0, 0.3173, 0.051], ["Cl", "4a", 0, 0.4942, 0.4515]], "relaxed_in": "r²SCAN", "starting_structure": "a calculated one from the Alexandria database"}, "values": {"r²SCAN_gap_without_the_coupling_eV": 4.82, "r²SCAN_gap_with_the_coupling_eV": 4.81, "valence_top_at": "Γ", "conduction_bottom_at": "Γ", "valence_spin_splitting_meV": 0, "valence_spin_splitting_coefficient_α_eV_Å": "under 0.05", "conduction_spin_splitting_meV": 0, "conduction_spin_splitting_coefficient_α_eV_Å": "under 0.05"}, "ground_state": {"method": "r²SCAN", "program": "dft", "energy_above_hull_meV_per_atom": 51, "magnetic_order": "none"}, "notes_on_the_results": {"notes": ["Without the coupling, neither edge is a threefold level that lies clear of the other bands, so no split-off energy is given.", "Spins at the valence edge: the band's two branches lie within 1 meV of each other. Near Γ they have no splitting that is linear in k, or one with a coefficient under 0.05 eV Å.", "Spins at the conduction edge: the band's two branches lie within 1 meV of each other. Near Γ they have no splitting that is linear in k, or one with a coefficient under 0.05 eV Å. The fit gives about 0.005, which is too small to be resolved here.", "The remaining notes are on the crystal's structure and ground state.", "The crystal's relaxation moved far from the starting structure."]}, "run_times": {"this_property": ["r²SCAN+SOC single point with band energies (18 atoms, 24 k-points, with a search for the band edges over many further k-points): 91 s on 16 vCPUs (Intel Xeon)."]}}